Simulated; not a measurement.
{"material": "amorphous SiO₂/largely crystalline HfO₂ with an oxide layer of 75% Sr and 25% Zr", "family": "dipole layers between amorphous silica and largely crystalline hafnia", "design": {"dopant": "Sr", "codopant": "Zr", "share": 25}, "added_cations_1e14_per_cm2": {"Sr": 5.44, "Zr": 1.81}, "method": "Learned potentials made this structure. NEP89 quenched the two films, and PET-MAD relaxed them, and then, with every mass set to 25 u, melted the middle of the stack at 5000 K, held it at 3200 K for 4.5 ps, cooled it to 1400 K in 9 ps and then to 100 K, and relaxed it. r²SCAN at 500 eV (PAW, Γ point, dipole correction) then relaxed it for up to 12 steps, towards 0.12 eV/Å. Atoms tagged 0 stayed where the potentials put them, and those tagged 2 moved as one body. The undoped stacks' and crystalline oxides' values were calculated beforehand in the DFT code, with the same PAW files. A threshold shift is the vacuum step of a blank, which is the same stack with a layer of HfO₂, less this stack's.", "check_against_measurements": "This method missed its check: for six elements, differences between mean shifts were 0.32 V off, where 0.25 was allowed and predicting no change gives 0.44. That supports a large change's direction, and not its size. The other quantities are unchecked. Measured with Sr alone, in other stacks: the most negative of five caps of unknown dose (Kirsch et al., Applied Physics Letters, 2008), whose shifts were 0.25 to 0.6 V in size (Sivasubramani et al., VLSI Symposium 2007). No measured shift was compared for Zr.", "limits": "There is no silicon channel, gate metal or fixed charge, and the layer was put at the interface by hand. The potentials have no explicit long-range electrostatics. PET-MAD's energies favour large dipoles more than r²SCAN's do, so it probably exaggerates differences between layers. The slab's free faces can set its gap. The melt's height is fixed by an assumed volume for each oxide, which the added thickness mostly repeats.", "note": "This is one small glass. Its step scatters from glass to glass by 0.6 to 1.2 V, depending on the layer, so only the mean of many is a prediction. A state's shares are as the DFT code divides it among the atoms, and another division would give other shares.", "zero_of_the_shifts": "The blank only adds HfO₂ to HfO₂, which should shift nothing, yet its vacuum step lies 0.26 ± 0.05 V from that of the stack with no layer, for an unknown cause. So the zero of these shifts is unsure by about that much, and those from the blank were mostly more negative than the measured ones.", "threshold_shift_of_all_cells_V": {"mean": -1.057, "standard_error": 0.075, "cells": 128, "mean_from_the_stack_with_no_layer": -0.793}, "r2SCAN": {"vacuum_step_hafnia_less_silica_eV": -1.035, "slab_gap_eV": 3.985, "highest_filled_state_shares": {"Si": 0.01, "O": 0.94, "Hf": 0.03, "Sr": 0.02, "Zr": 0.0}, "lowest_empty_state_shares": {"Si": 0.03, "O": 0.54, "Hf": 0.25, "Sr": 0.17, "Zr": 0.01}, "threshold_shift_V": -0.94, "largest_force_left_eV_per_angstrom": 1.151, "dopants": {"Sr": {"effective_coordination_number": 5.46, "oxygen_bond_angstrom": 2.532, "share_of_its_oxygens_on_Si": 0.58, "share_of_its_oxygens_on_Hf": 0.46}, "Zr": {"effective_coordination_number": 5.14, "oxygen_bond_angstrom": 2.07, "share_of_its_oxygens_on_Si": 0.45, "share_of_its_oxygens_on_Hf": 0.45}}, "Si_O_Si_bridges": 43, "oxygens_on_one_Si": 11, "O_O_bonds": 0}, "structure_from_the_learned_potentials": {"cell_angstrom": [10.5, 10.5, 29.0], "elements": "Si Si O O O Si O Si Si O O Si O O Si O O O O O O Si O O Si Si Si Si O O O Si O O O O Si O Si O O O O O Si O O O Si O O Si O Si O O Si O O O Si O Si O O O O O Si O Si O O O O Hf O Hf O Hf O O Hf O Hf Hf O O Hf O O O Hf O Hf O Hf O O O Hf O Hf O Hf Hf O Hf O O O O O O O O O O O O Hf O O O O Hf Hf O O Hf O O O Hf Hf Hf O Hf O O Hf O O O O Sr O Zr O Zr Sr O Sr Sr O O O O Sr O O Sr", "tags": "011011000100011110110110101111011001110111111100100100111010000011000100212111112222122221121212211111221112212111212121221212121222212221112211111111111111111111", "positions_angstrom": [[5.265, 9.789, 6.185], [7.374, 5.928, 9.214], [2.829, 5.868, 11.6], [4.364, 3.748, 6.59], [9.319, 2.948, 10.685], [1.268, 6.06, 12.042], [2.082, 4.79, 7.241], [4.171, 7.804, 8.199], [0.012, 1.104, 6.912], [5.228, 7.237, 12.073], [4.382, 6.175, 7.918], [0.307, 8.926, 5.921], [2.952, 1.602, 7.395], [6.642, 2.176, 13.498], [10.03, 8.559, 11.241], [7.252, 4.371, 18.182], [6.543, 8.775, 13.698], [5.263, 8.869, 7.563], [5.117, 9.642, 10.959], [0.144, 10.034, 11.643], [6.665, 4.502, 8.711], [5.258, 8.006, 10.687], [1.78, 2.919, 9.132], [0.81, 10.486, 6.024], [1.246, 10.44, 12.828], [8.231, 9.89, 6.158], [5.568, 7.403, 13.663], [8.176, 8.802, 13.694], [0.235, 5.1, 11.26], [2.779, 10.13, 12.303], [0.596, 0.721, 8.41], [5.626, 2.615, 12.356], [4.77, 3.995, 12.679], [3.448, 6.298, 5.549], [4.139, 8.991, 5.259], [8.691, 8.428, 12.178], [3.856, 0.199, 11.19], [6.427, 2.955, 10.94], [2.056, 1.378, 8.728], [8.605, 7.452, 14.513], [9.496, 8.33, 9.729], [1.074, 9.665, 14.241], [8.42, 5.447, 10.378], [2.335, 3.459, 12.17], [9.73, 4.37, 10.21], [4.537, 1.468, 11.919], [1.498, 8.148, 5.13], [10.365, 4.466, 8.717], [8.303, 7.168, 16.141], [6.758, 9.815, 5.499], [2.825, 8.132, 7.34], [5.674, 3.529, 9.607], [8.307, 6.558, 8.01], [2.994, 7.885, 5.732], [3.932, 7.88, 9.766], [2.959, 0.588, 9.863], [3.534, 4.38, 11.632], [8.932, 0.849, 6.549], [0.721, 7.561, 11.702], [9.318, 9.075, 5.231], [3.603, 5.219, 6.81], [0.397, 2.699, 6.802], [4.455, 2.186, 7.197], [5.073, 0.924, 6.36], [4.284, 4.204, 10.168], [1.08, 5.658, 13.604], [5.297, 2.321, 8.596], [10.45, 8.149, 7.339], [1.056, 3.74, 7.91], [6.434, 7.182, 9.807], [9.045, 8.014, 8.168], [8.076, 9.159, 7.59], [2.111, 5.66, 23.811], [9.043, 5.773, 16.364], [9.107, 5.66, 23.807], [9.27, 8.556, 18.674], [6.854, 7.285, 16.885], [3.879, 5.893, 19.617], [0.317, 9.936, 18.291], [7.287, 0.582, 19.722], [9.1, 2.851, 23.867], [2.106, 0.41, 23.817], [0.358, 1.702, 23.445], [0.362, 0.448, 21.861], [9.015, 3.087, 18.058], [9.113, 9.539, 22.347], [9.112, 0.411, 23.818], [0.357, 3.174, 22.058], [3.859, 6.95, 23.443], [2.255, 7.027, 19.978], [5.742, 6.94, 19.483], [5.608, 8.1, 23.87], [7.326, 5.715, 19.752], [5.604, 0.41, 23.803], [2.145, 8.464, 18.524], [7.367, 0.443, 21.861], [2.11, 4.288, 22.339], [9.17, 4.517, 20.128], [2.159, 4.544, 20.203], [9.472, 1.636, 16.751], [5.559, 3.161, 18.662], [5.582, 9.805, 20.064], [9.104, 4.285, 22.341], [7.345, 5.696, 21.861], [0.49, 5.553, 19.708], [3.793, 0.673, 19.675], [6.339, 6.084, 14.153], [5.602, 4.29, 22.343], [2.111, 2.852, 23.868], [8.762, 7.05, 19.782], [2.109, 8.102, 23.869], [1.711, 1.199, 16.409], [2.063, 9.838, 20.229], [5.538, 1.798, 20.111], [7.363, 8.42, 22.058], [9.183, 1.83, 19.606], [5.604, 5.658, 23.822], [9.149, 9.865, 20.279], [3.847, 0.441, 21.856], [0.414, 7.132, 18.37], [5.61, 9.532, 22.34], [5.601, 2.85, 23.868], [1.641, 8.761, 16.534], [3.86, 8.417, 22.05], [3.781, 7.258, 17.885], [3.854, 1.701, 23.437], [2.236, 2.88, 17.458], [3.856, 3.164, 22.042], [5.554, 4.494, 20.234], [7.358, 6.95, 23.445], [0.362, 8.42, 22.048], [0.363, 5.698, 21.856], [7.351, 3.17, 22.048], [0.377, 0.716, 19.85], [0.362, 6.954, 23.439], [2.11, 9.538, 22.342], [3.863, 5.694, 21.859], [5.58, 8.694, 18.078], [1.956, 1.8, 19.332], [0.446, 3.985, 18.125], [7.354, 1.704, 23.439], [9.114, 8.1, 23.87], [3.976, 4.485, 18.056], [7.083, 1.874, 18.066], [9.765, 3.493, 13.87], [7.17, 0.85, 15.757], [4.067, 1.954, 17.937], [1.174, 3.443, 13.848], [9.235, 8.491, 16.636], [0.294, 10.316, 16.088], [8.393, 5.298, 13.17], [8.762, 10.167, 14.31], [0.838, 6.375, 15.947], [4.897, 5.814, 16.076], [3.725, 9.759, 18.295], [2.073, 3.896, 15.7], [5.572, 9.778, 16.472], [7.488, 9.565, 18.397], [8.954, 1.61, 12.493], [4.258, 7.604, 14.565], [0.922, 1.465, 13.211], [3.516, 9.743, 15.285]]}, "structure_after_r2SCAN": {"cell_angstrom": [10.5, 10.5, 29.0], "elements": "Si Si O O O Si O Si Si O O Si O O Si O O O O O O Si O O Si Si Si Si O O O Si O O O O Si O Si O O O O O Si O O O Si O O Si O Si O O Si O O O Si O Si O O O O O Si O Si O O O O Hf O Hf O Hf O O Hf O Hf Hf O O Hf O O O Hf O Hf O Hf O O O Hf O Hf O Hf Hf O Hf O O O O O O O O O O O O Hf O O O O Hf Hf O O Hf O O O Hf Hf Hf O Hf O O Hf O O O O Sr O Zr O Zr Sr O Sr Sr O O O O Sr O O Sr", "tags": "011011000100011110110110101111011001110111111100100100111010000011000100212111112222122221121212211111221112212111212121221212121222212221112211111111111111111111", "positions_angstrom": [[5.265, 9.789, 6.185], [7.407, 5.909, 9.206], [2.833, 5.848, 11.533], [4.364, 3.748, 6.59], [9.257, 2.889, 10.622], [1.272, 5.953, 12.029], [2.082, 4.79, 7.241], [4.171, 7.804, 8.199], [0.012, 1.104, 6.912], [5.339, 7.172, 12.027], [4.382, 6.175, 7.918], [0.307, 8.926, 5.921], [2.952, 1.602, 7.395], [6.606, 2.085, 13.411], [10.021, 8.473, 11.193], [6.856, 3.808, 17.884], [6.546, 8.707, 13.745], [5.263, 8.869, 7.563], [5.213, 9.614, 10.893], [0.277, 9.913, 11.366], [6.665, 4.502, 8.711], [5.315, 7.968, 10.656], [1.79, 2.918, 9.13], [0.81, 10.486, 6.024], [1.304, 10.3, 12.608], [8.231, 9.89, 6.158], [5.457, 7.438, 13.649], [8.186, 8.527, 13.62], [0.297, 4.932, 11.252], [2.861, 9.972, 12.192], [0.596, 0.721, 8.41], [5.581, 2.536, 12.283], [4.804, 3.978, 12.641], [3.448, 6.298, 5.549], [4.139, 8.991, 5.259], [8.642, 8.651, 12.048], [3.899, 0.114, 11.102], [6.43, 2.936, 10.915], [2.056, 1.378, 8.728], [8.489, 7.01, 14.087], [9.487, 8.244, 9.704], [0.983, 9.524, 13.963], [8.438, 5.413, 10.372], [2.426, 3.367, 12.017], [9.721, 4.318, 10.205], [4.521, 1.407, 11.84], [1.498, 8.148, 5.13], [10.365, 4.466, 8.717], [7.443, 6.4, 15.63], [6.758, 9.815, 5.499], [2.825, 8.132, 7.34], [5.695, 3.529, 9.579], [8.307, 6.558, 8.01], [2.994, 7.885, 5.732], [3.955, 7.862, 9.773], [2.983, 0.54, 9.806], [3.562, 4.376, 11.553], [8.932, 0.849, 6.549], [0.583, 7.403, 11.758], [9.318, 9.075, 5.231], [3.603, 5.219, 6.81], [0.397, 2.699, 6.802], [4.455, 2.186, 7.197], [5.073, 0.924, 6.36], [4.33, 4.241, 10.113], [1.262, 5.486, 13.577], [5.297, 2.321, 8.596], [10.45, 8.149, 7.339], [1.056, 3.74, 7.91], [6.464, 7.166, 9.764], [9.045, 8.014, 8.168], [8.076, 9.159, 7.59], [1.679, 5.037, 23.426], [8.153, 4.968, 15.608], [8.675, 5.037, 23.423], [8.819, 7.936, 18.277], [6.176, 6.551, 16.706], [3.441, 5.332, 19.284], [-0.22, 9.396, 17.862], [6.875, -0.017, 19.373], [8.668, 2.228, 23.482], [1.674, -0.213, 23.432], [-0.074, 1.079, 23.06], [-0.07, -0.175, 21.477], [8.586, 2.574, 17.85], [8.682, 8.916, 21.963], [8.68, -0.212, 23.434], [-0.075, 2.551, 21.674], [3.427, 6.327, 23.059], [1.773, 6.428, 19.614], [5.257, 6.39, 19.3], [5.177, 7.477, 23.486], [6.859, 5.195, 19.382], [5.172, -0.214, 23.419], [1.691, 7.873, 18.119], [6.935, -0.18, 21.476], [1.678, 3.664, 21.955], [8.743, 3.891, 19.756], [1.73, 3.924, 19.773], [9.136, 1.145, 16.512], [5.165, 2.585, 18.317], [5.122, 9.22, 19.691], [8.672, 3.662, 21.957], [6.913, 5.073, 21.477], [0.055, 5.005, 19.333], [3.359, 0.09, 19.293], [6.172, 6.099, 14.289], [5.17, 3.667, 21.959], [1.679, 2.229, 23.483], [8.405, 6.413, 19.421], [1.677, 7.479, 23.485], [1.376, 0.874, 16.136], [1.605, 9.22, 19.822], [5.122, 1.205, 19.748], [6.932, 7.797, 21.674], [8.754, 1.232, 19.324], [5.172, 5.035, 23.437], [8.738, 9.242, 19.92], [3.415, -0.182, 21.471], [-0.007, 6.551, 17.955], [5.178, 8.908, 21.956], [5.17, 2.227, 23.483], [1.133, 8.287, 16.171], [3.428, 7.794, 21.666], [3.331, 6.702, 17.564], [3.422, 1.078, 23.053], [1.893, 2.525, 17.276], [3.424, 2.541, 21.658], [5.118, 3.904, 19.866], [6.926, 6.326, 23.061], [-0.07, 7.797, 21.664], [-0.068, 5.074, 21.472], [6.92, 2.547, 21.664], [-0.063, 0.105, 19.479], [-0.07, 6.331, 23.055], [1.679, 8.915, 21.957], [3.431, 5.07, 21.475], [5.137, 8.094, 17.756], [1.523, 1.215, 19.011], [-0.003, 3.52, 17.754], [6.923, 1.081, 23.055], [8.682, 7.477, 23.486], [3.565, 3.942, 17.712], [6.714, 1.315, 17.75], [9.75, 3.314, 13.629], [6.869, 0.323, 15.52], [3.658, 1.401, 17.614], [1.151, 3.253, 13.624], [8.468, 7.49, 16.388], [-0.041, 10.057, 15.78], [7.886, 4.668, 13.129], [8.831, 9.762, 14.459], [-0.087, 6.068, 15.547], [3.931, 5.375, 15.524], [3.249, 9.214, 17.87], [1.985, 3.518, 15.482], [5.269, 9.268, 16.239], [7.059, 8.951, 18.086], [8.994, 1.35, 12.263], [4.014, 7.567, 14.301], [0.967, 1.335, 12.892], [3.13, 9.557, 15.312]]}, "run_times": ["melt and quench of 2 cells with the learned potential PET-MAD, 64 runs (162 atoms): 3,407 to 6,170 s each on 4 vCPUs (AMD EPYC).", "r²SCAN relaxation, 128 runs (162 atoms): 111 to 1,262 s each on 16 vCPUs (AMD EPYC, Intel Xeon).", "HSE06 single point, 4 runs (162 atoms): 439 to 702 s each on 16 vCPUs (AMD EPYC)."]}